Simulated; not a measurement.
{"material": "amorphous SiO₂/largely crystalline HfO₂ with an oxide layer of 50% Mo and 50% Ti", "family": "dipole layers between amorphous silica and largely crystalline hafnia", "design": {"dopant": "Mo", "codopant": "Ti", "share": 50}, "added_cations_1e14_per_cm2": {"Mo": 3.63, "Ti": 3.63}, "method": "Learned potentials made this structure. NEP89 quenched the two films, and PET-MAD relaxed them, and then, with every mass set to 25 u, melted the middle of the stack at 5000 K, held it at 3200 K for 4.5 ps, cooled it to 1400 K in 9 ps and then to 100 K, and relaxed it. r²SCAN at 500 eV (PAW, Γ point, dipole correction) then relaxed it for up to 12 steps, towards 0.12 eV/Å. Atoms tagged 0 stayed where the potentials put them, and those tagged 2 moved as one body. The undoped stacks' and crystalline oxides' values were calculated beforehand in the DFT code, with the same PAW files. A threshold shift is the vacuum step of a blank, which is the same stack with a layer of HfO₂, less this stack's.", "check_against_measurements": "This method missed its check: for six elements, differences between mean shifts were 0.32 V off, where 0.25 was allowed and predicting no change gives 0.44. That supports a large change's direction, and not its size. The other quantities are unchecked. No measured shift was compared for Mo. Measured with Ti alone, in other stacks: about +0.25 V for 1 nm of its oxide (Maeng et al., Applied Physics Letters 96, 082905, 2010).", "limits": "There is no silicon channel, gate metal or fixed charge, and the layer was put at the interface by hand. The potentials have no explicit long-range electrostatics. PET-MAD's energies favour large dipoles more than r²SCAN's do, so it probably exaggerates differences between layers. The slab's free faces can set its gap. The melt's height is fixed by an assumed volume for each oxide, which the added thickness mostly repeats.", "note": "This is one small glass. Its step scatters from glass to glass by 0.6 to 1.2 V, depending on the layer, so only the mean of many is a prediction. A state's shares are as the DFT code divides it among the atoms, and another division would give other shares.", "zero_of_the_shifts": "The blank only adds HfO₂ to HfO₂, which should shift nothing, yet its vacuum step lies 0.26 ± 0.05 V from that of the stack with no layer, for an unknown cause. So the zero of these shifts is unsure by about that much, and those from the blank were mostly more negative than the measured ones.", "threshold_shift_of_all_cells_V": {"mean": -0.268, "standard_error": 0.067, "cells": 127, "mean_from_the_stack_with_no_layer": -0.002}, "r2SCAN": {"vacuum_step_hafnia_less_silica_eV": -0.819, "slab_gap_eV": 2.324, "highest_filled_state_shares": {"O": 0.93, "Si": 0.0, "Hf": 0.06, "Ti": 0.0, "Mo": 0.0}, "lowest_empty_state_shares": {"O": 0.38, "Si": 0.01, "Hf": 0.02, "Ti": 0.02, "Mo": 0.57}, "threshold_shift_V": -0.098, "largest_force_left_eV_per_angstrom": 0.111, "dopants": {"Mo": {"effective_coordination_number": 3.96, "oxygen_bond_angstrom": 1.781, "share_of_its_oxygens_on_Si": 0.12, "share_of_its_oxygens_on_Hf": 0.65}, "Ti": {"effective_coordination_number": 4.43, "oxygen_bond_angstrom": 1.879, "share_of_its_oxygens_on_Si": 0.18, "share_of_its_oxygens_on_Hf": 0.71}}, "Si_O_Si_bridges": 44, "oxygens_on_one_Si": 8, "O_O_bonds": 0}, "structure_from_the_learned_potentials": {"cell_angstrom": [10.5, 10.5, 31.0], "elements": "O O O O O O O O O O Si O O Si O Si O Si Si Si O O Si O Si Si O O O O O O O O O Si Si Si Si O O O O Si Si Si Si O O O O O O Si O Si Si Si O Si Si O O O Si O O O O O O O O O Hf O O Hf O O O O Hf Hf O Hf Hf O O O O O O O Hf Hf Hf O O O Hf O O O O Hf O O O O O Hf Hf O O O O Hf O O O Hf Hf O O Hf Hf O O O Hf O Hf O O Hf Hf O Hf O Hf O O O Ti O O Mo O Mo O Ti Ti Mo O O O O O Ti O O O O O O O Mo O O O O", "tags": "1111110101100110011011001100011111101000000011001010110101000101010000002122121222221111211211111221122111122212122222112121221122222111112122111111111111111111111111111111", "positions_angstrom": [[2.018, 4.979, 12.458], [4.281, 6.444, 13.131], [9.476, 10.098, 11.225], [1.35, 0.453, 10.395], [10.115, 4.937, 11.382], [10.382, 3.879, 13.808], [4.453, 9.65, 7.236], [7.366, 0.145, 12.664], [8.537, 1.467, 6.787], [8.557, 6.952, 11.283], [3.652, 5.146, 12.278], [7.376, 3.233, 5.474], [0.946, 4.693, 7.476], [3.586, 2.181, 13.098], [5.498, 0.055, 10.977], [6.876, 3.673, 9.398], [5.668, 2.308, 6.999], [5.784, 0.0, 12.544], [1.722, 2.002, 10.718], [7.638, 4.477, 6.515], [7.597, 4.649, 10.465], [6.961, 2.112, 9.925], [7.037, 1.801, 6.26], [3.736, 7.984, 9.295], [6.278, 2.109, 14.591], [10.432, 10.297, 9.968], [4.227, 7.091, 6.888], [0.634, 2.072, 7.068], [2.06, 8.692, 7.369], [9.732, 7.985, 16.135], [4.352, 3.762, 12.706], [3.903, 5.662, 10.721], [6.892, 7.085, 13.356], [0.696, 2.654, 11.785], [9.546, 6.463, 13.723], [10.15, 5.696, 7.5], [8.413, 7.289, 12.858], [1.544, 3.213, 7.805], [5.978, 0.838, 9.646], [6.539, 0.26, 5.882], [0.088, 8.867, 9.202], [5.784, 6.479, 8.865], [7.687, 3.846, 8.013], [4.573, 2.698, 8.125], [5.432, 7.54, 12.783], [4.706, 6.888, 10.013], [0.469, 8.68, 7.62], [9.09, 5.178, 6.375], [5.554, 7.626, 11.174], [5.279, 3.87, 9.04], [5.22, 9.131, 13.233], [10.352, 9.984, 6.844], [3.124, 2.032, 11.505], [8.918, 10.264, 12.709], [9.738, 0.863, 8.974], [0.61, 4.159, 12.379], [5.798, 6.813, 7.258], [8.952, 5.571, 10.492], [4.536, 1.378, 9.081], [9.944, 0.983, 7.374], [3.575, 8.362, 7.706], [3.674, 5.188, 16.356], [6.461, 5.6, 6.428], [2.887, 2.828, 14.443], [6.073, 9.755, 7.099], [3.137, 0.558, 13.57], [9.519, 5.755, 8.993], [6.605, 8.215, 6.947], [3.15, 3.108, 7.464], [6.627, 10.364, 8.515], [1.504, 2.949, 9.393], [10.481, 7.232, 7.103], [4.62, 1.425, 23.708], [6.825, 6.296, 17.347], [1.118, 8.146, 25.098], [1.115, 9.4, 23.515], [3.827, 7.377, 18.156], [6.367, 5.561, 23.998], [0.057, 2.79, 18.722], [1.12, 6.674, 23.71], [6.366, 4.186, 25.468], [8.114, 9.402, 23.515], [9.867, 5.563, 23.998], [4.62, 2.894, 25.1], [4.668, 10.442, 19.84], [8.218, 4.165, 21.408], [3.39, 3.129, 16.321], [9.961, 8.178, 21.405], [8.117, 6.677, 23.708], [10.22, 0.232, 18.012], [2.653, 2.932, 21.152], [1.121, 4.148, 23.518], [6.444, 8.159, 21.19], [6.363, 0.169, 21.903], [0.188, 8.795, 17.919], [9.76, 1.296, 20.092], [1.054, 4.077, 21.507], [2.869, 1.746, 25.525], [2.867, 4.187, 25.476], [1.402, 6.33, 15.178], [2.658, 6.517, 19.843], [9.863, 1.748, 25.525], [2.87, 6.998, 25.526], [6.279, 4.819, 21.814], [1.246, 0.525, 20.068], [3.153, 1.394, 20.001], [3.697, 7.938, 15.364], [6.367, 9.438, 25.473], [8.118, 1.43, 23.699], [4.618, 6.676, 23.706], [9.574, 2.182, 16.058], [9.865, 0.312, 23.999], [1.173, 9.328, 21.317], [6.366, 6.995, 25.525], [9.868, 6.998, 25.524], [4.624, 9.401, 23.513], [4.615, 4.149, 23.517], [2.867, 0.312, 23.998], [8.178, 10.437, 19.923], [9.824, 5.29, 21.931], [1.117, 1.424, 23.715], [4.73, 9.164, 21.436], [4.619, 8.146, 25.098], [9.487, 5.204, 17.358], [2.868, 9.439, 25.467], [8.118, 2.896, 25.094], [6.426, 1.151, 20.135], [10.017, 2.811, 21.417], [8.118, 4.154, 23.512], [6.372, 1.745, 25.522], [8.117, 8.146, 25.099], [9.866, 4.189, 25.469], [6.37, 0.309, 23.997], [9.902, 0.147, 21.846], [9.678, 0.883, 13.563], [2.664, 9.912, 15.076], [8.238, 9.074, 21.439], [2.966, 0.036, 21.877], [1.118, 2.897, 25.102], [1.091, 5.122, 19.796], [2.868, 5.559, 24.002], [9.863, 9.439, 25.47], [7.987, 5.363, 19.754], [2.801, 5.396, 21.855], [9.333, 2.509, 14.329], [7.548, 2.937, 14.079], [3.072, 8.014, 21.165], [8.248, 6.231, 18.239], [8.961, 7.842, 18.624], [3.075, 6.876, 16.648], [1.371, 3.58, 16.719], [0.584, 4.541, 18.036], [0.478, 1.731, 17.094], [0.218, 7.503, 14.749], [5.018, 2.551, 20.559], [5.304, 2.71, 15.691], [1.154, 8.821, 13.995], [3.177, 2.135, 18.128], [6.884, 0.692, 15.225], [4.491, 4.246, 21.288], [1.272, 8.286, 19.475], [4.296, 10.408, 16.293], [1.63, 6.177, 17.779], [4.226, 5.234, 19.824], [7.895, 2.521, 20.239], [1.664, 0.834, 16.065], [6.665, 9.034, 17.08], [6.017, 0.039, 16.731], [8.952, 8.763, 13.336], [6.358, 1.156, 18.057], [5.334, 1.492, 13.282], [1.703, 8.568, 16.615]]}, "structure_after_r2SCAN": {"cell_angstrom": [10.5, 10.5, 31.0], "elements": "O O O O O O O O O O Si O O Si O Si O Si Si Si O O Si O Si Si O O O O O O O O O Si Si Si Si O O O O Si Si Si Si O O O O O O Si O Si Si Si O Si Si O O O Si O O O O O O O O O Hf O O Hf O O O O Hf Hf O Hf Hf O O O O O O O Hf Hf Hf O O O Hf O O O O Hf O O O O O Hf Hf O O O O Hf O O O Hf Hf O O Hf Hf O O O Hf O Hf O O Hf Hf O Hf O Hf O O O Ti O O Mo O Mo O Ti Ti Mo O O O O O Ti O O O O O O O Mo O O O O", "tags": "1111110101100110011011001100011111101000000011001010110101000101010000002122121222221111211211111221122111122212122222112121221122222111112122111111111111111111111111111111", "positions_angstrom": [[2.037, 4.995, 12.444], [4.299, 6.472, 13.132], [9.522, 10.125, 11.244], [1.375, 0.464, 10.38], [10.131, 4.936, 11.368], [10.414, 3.918, 13.805], [4.453, 9.65, 7.236], [7.398, 0.222, 12.636], [8.537, 1.467, 6.787], [8.579, 6.96, 11.284], [3.67, 5.175, 12.279], [7.376, 3.233, 5.474], [0.946, 4.693, 7.476], [3.6, 2.221, 13.101], [5.51, 0.063, 10.981], [6.876, 3.673, 9.398], [5.668, 2.308, 6.999], [5.817, 0.036, 12.545], [1.737, 2.014, 10.721], [7.638, 4.477, 6.515], [7.601, 4.651, 10.465], [6.963, 2.112, 9.917], [7.037, 1.801, 6.26], [3.736, 7.984, 9.295], [6.311, 2.184, 14.553], [10.453, 10.306, 9.968], [4.227, 7.091, 6.888], [0.634, 2.072, 7.068], [2.06, 8.692, 7.369], [9.766, 8.097, 16.115], [4.373, 3.793, 12.712], [3.921, 5.677, 10.724], [6.915, 7.077, 13.348], [0.707, 2.659, 11.79], [9.586, 6.507, 13.72], [10.15, 5.696, 7.5], [8.437, 7.307, 12.859], [1.544, 3.213, 7.805], [5.978, 0.838, 9.646], [6.539, 0.26, 5.882], [0.088, 8.867, 9.202], [5.784, 6.479, 8.865], [7.687, 3.846, 8.013], [4.573, 2.698, 8.125], [5.46, 7.561, 12.783], [4.718, 6.902, 10.017], [0.469, 8.68, 7.62], [9.09, 5.178, 6.375], [5.57, 7.643, 11.171], [5.279, 3.87, 9.04], [5.288, 9.156, 13.231], [10.352, 9.984, 6.844], [3.141, 2.085, 11.5], [8.938, 10.302, 12.717], [9.738, 0.863, 8.974], [0.632, 4.175, 12.37], [5.798, 6.813, 7.258], [8.958, 5.573, 10.494], [4.536, 1.378, 9.081], [9.944, 0.983, 7.374], [3.575, 8.362, 7.706], [3.746, 5.339, 16.37], [6.461, 5.6, 6.428], [2.931, 2.864, 14.468], [6.073, 9.755, 7.099], [3.148, 0.606, 13.545], [9.519, 5.755, 8.993], [6.605, 8.215, 6.947], [3.15, 3.108, 7.464], [6.627, 10.364, 8.515], [1.504, 2.949, 9.393], [10.481, 7.232, 7.103], [4.612, 1.663, 23.688], [6.894, 6.465, 17.249], [1.109, 8.384, 25.077], [1.107, 9.638, 23.494], [3.867, 7.578, 18.159], [6.358, 5.8, 23.977], [0.093, 2.964, 18.688], [1.112, 6.913, 23.69], [6.358, 4.425, 25.447], [8.105, 9.64, 23.494], [9.859, 5.802, 23.977], [4.611, 3.133, 25.079], [4.67, 10.664, 19.816], [8.223, 4.394, 21.382], [3.461, 3.289, 16.32], [9.944, 8.435, 21.378], [8.109, 6.916, 23.687], [10.209, 0.404, 18.018], [2.648, 3.164, 21.134], [1.112, 4.387, 23.497], [6.432, 8.386, 21.189], [6.36, 0.401, 21.876], [0.19, 8.977, 17.882], [9.747, 1.507, 20.079], [1.046, 4.308, 21.492], [2.861, 1.985, 25.505], [2.859, 4.426, 25.456], [1.462, 6.435, 15.18], [2.662, 6.723, 19.83], [9.854, 1.987, 25.504], [2.861, 7.237, 25.505], [6.271, 5.041, 21.782], [1.241, 0.719, 20.056], [3.146, 1.601, 20.016], [3.724, 8.086, 15.348], [6.358, 9.677, 25.452], [8.11, 1.668, 23.679], [4.609, 6.915, 23.686], [9.537, 2.331, 16.061], [9.857, 0.55, 23.978], [1.166, 9.536, 21.292], [6.358, 7.234, 25.504], [9.859, 7.236, 25.503], [4.615, 9.64, 23.492], [4.606, 4.388, 23.496], [2.859, 0.551, 23.977], [8.155, 10.662, 19.888], [9.819, 5.524, 21.899], [1.108, 1.663, 23.694], [4.728, 9.398, 21.421], [4.611, 8.384, 25.077], [9.549, 5.372, 17.338], [2.859, 9.678, 25.446], [8.109, 3.134, 25.073], [6.42, 1.379, 20.1], [10.018, 3.049, 21.371], [8.109, 4.392, 23.491], [6.364, 1.984, 25.502], [8.108, 8.385, 25.078], [9.858, 4.428, 25.448], [6.361, 0.548, 23.976], [9.876, 0.393, 21.826], [9.698, 0.892, 13.608], [2.65, 10.006, 15.074], [8.21, 9.32, 21.422], [2.972, 0.279, 21.85], [1.109, 3.136, 25.081], [1.101, 5.308, 19.756], [2.86, 5.798, 23.982], [9.854, 9.678, 25.45], [7.974, 5.552, 19.696], [2.783, 5.646, 21.815], [9.348, 2.553, 14.311], [7.579, 2.983, 13.995], [3.065, 8.255, 21.13], [8.29, 6.403, 18.183], [8.98, 8.017, 18.59], [3.13, 7.028, 16.659], [1.418, 3.7, 16.679], [0.643, 4.687, 18.003], [0.476, 1.883, 17.06], [0.253, 7.575, 14.738], [5.008, 2.761, 20.555], [5.365, 2.829, 15.655], [1.157, 8.898, 13.967], [3.193, 2.31, 18.106], [6.897, 0.776, 15.232], [4.493, 4.46, 21.267], [1.249, 8.46, 19.442], [4.25, 10.632, 16.275], [1.694, 6.324, 17.754], [4.211, 5.415, 19.787], [7.889, 2.74, 20.226], [1.56, 0.888, 16.025], [6.562, 9.248, 17.216], [5.967, 0.244, 16.754], [8.934, 8.795, 13.33], [6.316, 1.426, 18.024], [5.356, 1.524, 13.28], [1.731, 8.685, 16.616]]}, "run_times": ["melt and quench of 2 cells with the learned potential PET-MAD, 64 runs (172 atoms): 2,129 to 6,232 s each on 4 vCPUs (AMD EPYC, Intel Xeon).", "r²SCAN relaxation, 128 runs (172 atoms): 163 to 1,168 s each on 16 vCPUs (AMD EPYC, Intel Xeon).", "HSE06 single point, 4 runs (172 atoms): 788 to 1,011 s each on 16 vCPUs (AMD EPYC)."]}